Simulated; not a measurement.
{"formula": "NaMnF4", "space_group": "P2_1/c", "property": "magnetocrystalline anisotropy and orbital moments", "method": {"name": "r²SCAN with spin–orbit coupling, in the projected form, by second variation, without the spins' canting", "program": "dft", "known_error": "Our tests hardly cover such a crystal, and so don't give its error. r²SCAN has no unique form for spins that can tilt. On 60 random magnets with small cells, in the DFT code but with older PAW data and coarser k-meshes, the spin–orbit part in its multicollinear form, which we trust less, differed from the projected form's by a median of 21%, and had the other sign for 6."}, "notes": ["These values belong to the calculated collinear order, which may well not be the real one, and another order would have others.", "The anisotropy field is 2K/M, the magnetic hardness is √(K/μ₀M²), and the bound on the energy product is for a coercivity as large as that field.", "The anisotropy is for 0 K, and includes the dipolar energy. We haven't tested the orbital moments against measurements.", "An element's sites are numbered as they come in the structure.", "The remaining notes are on the crystal's structure and ground state.", "In our tests on five chlorides and bromides, the gap in r²SCAN with a U was up to 1.5 eV too narrow. We have tested no fluoride, whose gap may be several eV too narrow.", "r²SCAN+U can choose the wrong magnetic order, or give one to a crystal that really has none."], "caution": "Some of these results are doubtful; see the notes after them.", "values": {"anisotropy_constant_MJ_per_m3": 0.43, "anisotropy_energy_meV_per_magnetic_atom": 0.21, "easy_axis": "[0.19 0 1]", "hard_axis": "[1 0 0.14]", "direction_is_clear_of_the_known_error": null, "anisotropy_field_T": 1.8, "magnetic_hardness_parameter": 1.21, "bound_on_the_energy_product_kJ_per_m3": 73, "spin_magnetisation_T": 0.6, "orbital_moments_μB": {"spins along [0.19 0 1]": {"Mn": -0.017}, "spins along b": {"Mn": -0.011}}}, "structure": {"cell": {"a": 5.739, "b": 4.896, "c": 5.793, "beta": 108.79}, "sites": [["Na", "2a", 0, 0, 0], ["Mn", "2d", 0.5, 0, 0.5], ["F", "4e", 0.1943, 0.1551, 0.3854], ["F", "4e", 0.3762, 0.7331, 0.6629]], "relaxed_in": "r²SCAN+U (U = 1.7 eV on Mn)", "starting_structure": "a measured one from the Crystallography Open Database"}, "ground_state": {"method": "r²SCAN+U", "program": "dft", "energy_above_hull_meV_per_atom": 0, "magnetic_order": "ferromagnetic", "kind_of_order_is_decided_in_this_method": false}, "notes_on_the_results": {"notes": ["These values may be far off, even in sign, since it is an insulator whose Mn has 4 of one spin's d orbitals, and none of the other's, over 80% full.", "Spin–orbit coupling is added to the collinear state by second variation. In r²SCAN the spin moments within atomic spheres are Mn 3.24, F2 0.05 μB. This calculation leaves out the U, so its moments and gap differ from the ground state's. Without spin–orbit coupling, and on a rough k-mesh, the gap is about 1.7 eV.", "The easiest direction comes out as [0.19 0 1]. Spins along b cost 0.205 meV per magnetic atom more, and along [1 0 0.14], the hardest, 0.523. The barrier between the first two is K = 0.43 MJ/m³. In our tests on insulators semilocal functionals have missed by as much as this K, so which direction is easiest is in some doubt.", "In meV per magnetic atom, the energy along b less that along [0.19 0 1] is made of +0.203 from spin–orbit coupling in second variation and +0.002 from the dipolar fields between the atoms (without a sample's shape). Half the change in each element's spin–orbit energy is Na +0.000, Mn +0.216, F −0.012. That splits what two elements cause together equally between them, and would add up to the first part if second order were exact.", "Orbital moments are means over a site's atoms, projected on orthogonalised (Löwdin) atomic orbitals, in second variation, and positive where parallel to the atom's spin.", "The dipolar part is summed over the spin density of the run without spin–orbit coupling. It leaves out each atom's field on itself, taking an atom to be all the points that lie nearest to it. With touching spheres as the atoms, it would be +0.008 meV per magnetic atom, in place of +0.002.", "In its projected form, r²SCAN sees the spin density only along the direction that is being tested, so a tilt of the spins away from that direction has no exchange field. Symmetry lets the spins cant when they lie along some of these directions. The projected form leaves out the energy of that canting, which can exceed the whole anisotropy, and reverse its sign. Second variation in the multicollinear form, which includes canting but can also give an ion a false anisotropy, above all one of spin ½, would make the whole energy along b less that along [0.19 0 1] +0.215 meV per magnetic atom, in place of +0.205.", "The finest k-mesh has 512 points, with a smearing of 0.05 eV. The directions are compared by their free energies at that smearing. The PAW data and the cutoff, of 627 eV, are the defaults of the DFT code.", "The remaining notes are on the crystal's structure and ground state.", "The magnetic order is undecided, since the lowest states are too close to rank with confidence.", "The gap depends on the order: in r²SCAN+U and on the same k-points, another state, with opposed spins and no net moment, has a gap that is 0.06 eV wider."]}, "run_times": {"this_property": ["r²SCAN single point (12 atoms, 64 k-points, spin-polarised): 17 s on 4 vCPUs (Intel Xeon).", "NumPy and SciPy, dipolar sum over the spin density: 10 s on 4 vCPUs (Intel Xeon).", "r²SCAN single point with force-theorem magnetic anisotropy, continued from the converged state, 3 runs (12 atoms, 64 k-points, spin-polarised): from 76 s to 3.2 min (512-point k-mesh for the non-self-consistent bands) on 4 vCPUs (Intel Xeon), summing to 6.9 min.", "Together these used 29 vCPU-minutes."]}}